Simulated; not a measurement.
{"formula": "UMoO6", "space_group": "P2_1/c", "property": "effective masses", "method": {"name": "r²SCAN without spin–orbit coupling or phonons, as the bare bands' conductivity masses, averaged over each edge's carriers at 300 K", "program": "The DFT code and BoltzTraP2 26.3.1"}, "notes": ["A carrier's mass is the harmonic mean over directions.", "The distance to the next band is the least at one k-point, among the states within 0.1 eV of the edge.", "A density-of-states mass gives the effective density of states at 300 K, and can lie under the conductivity mass where a band isn't parabolic.", "Values are capped at 50 mₑ. A heavier mass is only rough, and the interpolation's noise can make it far too light.", "In reality an actinide's 5f bands are much changed by spin–orbit coupling and by correlation, which are left out, so the figures for any edge that is made of them are only a rough guide.", "Coordinates of k are in the reciprocal axes of the conventional cell.", "The remaining notes are on the crystal's structure and ground state.", "Where empty 5f levels set the gap, that in r²SCAN can be far narrower than a hybrid functional's, and we haven't tested it against measurement.", "With spin–orbit coupling a gap in r²SCAN is usually too narrow, so it needn't be nearer the real one than the gap without."], "caution": "Some of these results are doubtful; see the notes after them.", "structure": {"cell": {"a": 7.235, "b": 5.591, "c": 13.608, "beta": 104.83}, "sites": [["U", "4e", 0.1661, 0.179, 0.3515], ["Mo", "4e", 0.2896, 0.5882, 0.6046], ["O", "4e", 0.073, 0.0536, 0.7789], ["O", "4e", 0.1308, 0.6732, 0.1071], ["O", "4e", 0.2017, 0.1036, -0.0004], ["O", "4e", 0.2441, 0.5926, 0.9162], ["O", "4e", 0.3001, 0.075, 0.2163], ["O", "4e", 0.4772, 0.1874, 0.8923]], "relaxed_in": "r²SCAN", "starting_structure": "a calculated one from the Materials Project"}, "values": {"electron_mass_mₑ": 30, "electron_masses_by_direction_mₑ": {"at 17° from the normal to the bc plane": 19, "at 17° from c": 28, "along b": "over 50"}, "electron_density_of_states_mass_mₑ": 19, "effective_density_of_conduction_states_at_300_K_per_cm3": 2.1e+21, "conduction_bottom_at": "Γ", "distance_to_the_next_conduction_band_eV": 0.0, "hole_mass_mₑ": 8.0, "hole_masses_by_direction_mₑ": {"at 3° from c": 5.1, "at 3° from the normal to the bc plane": 8.1, "along b": 18}, "hole_density_of_states_mass_mₑ": 10, "effective_density_of_valence_states_at_300_K_per_cm3": 8e+20, "valence_top_at": "near k = (0.48, 0.26, −0.02)", "distance_to_the_next_valence_band_eV": 0.0}, "ground_state": {"method": "r²SCAN", "program": "dft", "energy_above_hull_meV_per_atom": 0, "magnetic_order": "none"}, "notes_on_the_results": {"notes": ["Electrons, whose edge lies at Γ: 19.4 mₑ at 17° from the normal to the bc plane, 28.2 at 17° from c and 82 along b, with a harmonic mean of 30.3. Their density-of-states mass, with all bands and valleys, is 18.9 mₑ. At the edge's own wavevector, the next band lies 0.05 eV higher. Among the states within 0.1 eV of the edge, that vertical distance falls to zero.", "HSE06 puts the valence top at zone-boundary point k = (0.5, 0, 0), so the holes' masses may differ from these.", "With spin–orbit coupling the conduction bottom is at a point near k = (0, 0.29, 0), so the electrons' masses may differ from these."], "on_the_method": {"known_error": "We have no test on bands as narrow as its electrons' and holes', whose masses depend strongly on the functional, and whose real carriers often hop as small polarons."}}, "run_times": {"this_property": ["r²SCAN single point with band energies, 6 runs (32 atoms, 24 k-points): from 25 s (bands at 33 k-points) to 2.1 min (bands at 320 k-points) on 16 vCPUs (AMD EPYC), summing to 7.8 min.", "r²SCAN single point with band energies (32 atoms, 24 k-points, bands at 1 k-point): 44 s on 4 vCPUs (AMD EPYC).", "BoltzTraP2, band interpolation and Boltzmann transport (32 atoms, 25 bands, 439 irreducible k-points): 32 s on 4 vCPUs (AMD EPYC).", "Together these used 2.2 vCPU-hours."]}}